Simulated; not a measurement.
{"formula": "La5Ti2O12", "space_group": "C2/m", "property": "orbital make-up of the electronic states", "method": {"name": "r²SCAN, with Löwdin's projections of the states", "program": "our DFT code", "known_error": "In our tests on 61 crystals, our DFT code and VASP agreed within 0.05 eV on a centre and 1 point on a share nine times in ten, but another choice of orbitals often changes a share by 10 to 60% of itself, and typically moves a centre by 0.1 eV, or by 0.3 for an early metal's d and 0.7 for a metal's p."}, "notes": ["Our DFT code projects the states on free atoms' orbitals, made orthogonal by Löwdin's method, and our own script averages over energy, so counts and shares are approximate.", "A shell's centre is the mean energy of the middle 80% of its filled states, over all its element's atoms, and its marks are the means around their 10% and 90% points. Its count includes its share of the bonds, so a formally empty shell has one too.", "What a shell has below the lowest energy that is counted, as in the 2s bands of N, O and F, is left out, so its count can be short.", "Energies are from the Fermi level, and states are counted down to −12 eV. A shell may have gaps between its marks, so its centre is a mean and needn't be a level. Weight in a distant band can pull a mark far out, and the centre too.", "Densities of states are of both spins, and are converged to about 5%, except beside narrow peaks and in dips. Those at the Fermi level are averaged over about 0.1 eV, so beside a steep edge they take in its tail.", "The rest of the states lies in shells that aren't named, such as most elements' outer s, or in no orbital, as between the atoms. Most metals' empty p shells aren't projected on, so their neighbours' counts and shares take in part of that weight.", "The d shell of La is wide enough to take in part of the neighbours' states, so its weight in the filled states and at the Fermi level can be too high.", "The f shell of La is empty in the free atom, so its count is mixed in from other states, and its weight in the filled states and at the Fermi level depends much on the projection.", "The remaining notes are on the crystal's structure and ground state.", "Without a U, r²SCAN can turn an insulating oxide or halide with moments into a metal.", "r²SCAN can give a metal moments that are too large, or that the real one lacks, and can choose the wrong order."], "caution": "The crystal's structure or ground state is in some doubt; see the notes after the results.", "structure": {"cell": {"a": 12.854, "b": 6.072, "c": 7.732, "beta": 107.27}, "sites": [["La", "2a", 0, 0, 0], ["La", "4i", 0.3054, 0, 0.6607], ["La", "4i", 0.3105, 0, 0.1463], ["Ti", "4h", 0, 0.2366, 0.5], ["O", "4i", 0.0016, 0, 0.6699], ["O", "4i", 0.4983, 0, 0.6699], ["O", "8j", 0.1554, 0.2481, 0.0789], ["O", "8j", 0.1567, 0.2635, 0.5775]], "relaxed_in": "r²SCAN", "starting_structure": "a calculated one from the Alexandria database"}, "values": {"filled_shells": {"La 5d": {"electrons_per_atom": 1.1, "centre_eV": -1.89, "lower_mark_eV": -3.2, "upper_mark_eV": -0.7}, "La 4f": {"electrons_per_atom": 0.2, "centre_eV": -0.95, "lower_mark_eV": -2.4, "upper_mark_eV": -0.2}, "Ti 3d": {"electrons_per_atom": 1.9, "centre_eV": -2.77, "lower_mark_eV": -3.5, "upper_mark_eV": -1.4}, "O 2p": {"electrons_per_atom": 4.8, "centre_eV": -1.51, "lower_mark_eV": -3.1, "upper_mark_eV": -0.3}}, "states_at_the_fermi_level_per_eV_per_atom": 0.42, "mean_states_per_eV_per_atom_in_ranges_from_the_fermi_level": {"−1.5 to 0 eV": 1.23, "−0.3 to 0 eV": 1.06, "0 to 0.3 eV": 0.17, "0 to 1.5 eV": 0.034}, "shares_at_the_fermi_level_percent": {"O 2p": 91, "La 4f": 3, "La 5d": 2, "the rest": 4}, "states_at_the_fermi_level_per_eV_per_atom_of_its_element": {"La 5d": 0.032, "La 4f": 0.043, "Ti 3d": 0.018, "O 2p": 0.6}}, "ground_state": {"method": "r²SCAN", "program": "our DFT code", "energy_above_hull_meV_per_atom": 72, "magnetic_order": "ferromagnetic", "kind_of_order_is_decided_in_this_method": false}, "notes_on_the_results": {"notes": ["Within 1.5 eV of the Fermi level the density of states, per eV and atom and averaged over about 0.1 eV, is highest (1.53) at −0.45 eV. It stays above half of that from −1.98 to −0.08 eV. Within 1.5 eV of the Fermi level it is lowest (0.000) at the upper end of that range.", "The remaining notes are on the crystal's structure and ground state.", "The magnetic order is undecided, since the lowest states are too close to rank with confidence."]}, "run_times": {"this_property": ["Our DFT code, r²SCAN single point with density of states (19 atoms, 245 k-points, 1,296-point k-mesh for the density of states, spin-polarised): 2.2 min on 16 vCPUs (AMD EPYC)."]}}